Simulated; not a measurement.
{"formula": "Co2TiIn", "space_group": "P4/mmm", "property": "relaxed structure and formation energy", "method": {"name": "r²SCAN", "program": "dft", "known_error": "On magnetic metals in our tests, it missed measured formation enthalpies by 0.08 eV per atom and volumes by 2% on average. Its competing phases and elements may have used any of our builds. Put on one zero, their energies agreed within 0.13 meV per atom in nine of ten, but about one magnetic run in fifty ended in another state."}, "notes": ["A learned potential took the relaxation's first steps, and DFT finished it. No distortion of lower symmetry was looked for, except any that an order of spins or orbitals brings, so the crystal may be unstable against one.", "The hull is built from a list of measured and predicted phases of these elements, in the same method. Most of those were relaxed by a learned potential and then loosely by DFT, which in a few left the potential's cell as it was.", "In our tests the cohesive energies of 22 transition metals missed by 0.4 eV per atom on average, and a compound carries its elements' errors in proportion.", "The states at the Fermi level are averaged over about 0.1 eV.", "r²SCAN puts the magnetic metals Cr, Fe and Co too low in energy beside many of their compounds, so one that has been made can seem unstable, most of all where that element is among its competing phases. In our tests, the formation energies of CoSb, Co₂P, Zr₂Co, HfCo₂, FeGe, FeSi and Cr₃Si lay about 0.1 to 0.2 eV per atom above measured ones, but those of Pt's alloys with Cr or Fe (CrPt₃, FePt, FePt₃ and Fe₃Pt) lay about as far below.", "r²SCAN can give a metal moments that are too large, or that the real one lacks, and can choose the wrong order."], "values": {"formation_energy_eV_per_atom": -0.226, "energy_above_hull_meV_per_atom": 40, "cohesive_energy_eV_per_atom": 4.36, "band_gap_eV": 0.0, "states_at_fermi_level_per_eV_per_atom": 0.49, "unenhanced_sommerfeld_coefficient_mJ_per_K2_per_mol_of_atoms": 1.17, "density_g_per_cm3": 8.18, "volume_Å3_per_atom": 14.25, "magnetic_order": "antiferromagnetic", "kind_of_order_is_decided_in_this_method": true, "net_moment_μB_per_formula_unit": 0.0, "dimensions_of_bonding": 3, "is_polar": false, "nearest_neighbours_Å": {"Co–Ti": 2.55, "Co–In": 2.75}, "neighbours": {"Co": "4 Ti at 2.55 Å, 5 Co (1 at 2.73 and 4 at 3.04 Å) and 4 In at 2.75 Å", "Ti": "8 Co at 2.55 Å, 4 Ti at 3.04 Å and 2 In at 3.09 Å", "In": "8 Co at 2.75 Å, 4 In at 3.04 Å and 2 Ti at 3.09 Å"}, "lowest_mixture_of_other_formulas": [{"formula": "Ti3Co4In", "space_group": "R-3m", "share_of_atoms": 0.667, "formation_energy_eV_per_atom": -0.358, "structure_is_by_analogy": true}, {"formula": "CoIn3", "space_group": "P4_2/mnm", "share_of_atoms": 0.222, "formation_energy_eV_per_atom": -0.011, "structure_is_from": "the Materials Project"}, {"formula": "Co", "share_of_atoms": 0.111}], "energy_above_that_mixture_meV_per_atom": 15}, "structure": {"cell": {"a": 3.037, "c": 6.178}, "sites": [["Co", "2g", 0, 0, 0.2211], ["Ti", "1c", 0.5, 0.5, 0], ["In", "1d", 0.5, 0.5, 0.5]], "relaxed_in": "r²SCAN", "before_relaxation": {"source": "a calculated one from the Open Quantum Materials Database", "space_group": "P4/mmm", "cell": {"a": 3.034, "c": 6.092}, "sites": [["Co", "2g", 0, 0, 0.2229], ["Ti", "1c", 0.5, 0.5, 0], ["In", "1d", 0.5, 0.5, 0.5]]}}, "notes_on_the_results": {"notes": ["The formation energy is relative to ferromagnetic fcc Co (lower in r²SCAN than its usual form), ω-Ti (lower in r²SCAN than its usual form) and tetragonal In.", "The crystal lies 40 meV per atom above another structure of this formula, one from the Materials Project in space group Fm-3m. That structure has a formation energy of −0.266 eV per atom and 14.0 Å³ per atom, and is listed with 4 atoms in its primitive cell. On its own mesh of k-points, that structure's gap is zero in r²SCAN."]}, "run_times": {"relaxation_and_ground_state": ["The learned potential PET-OMat, first guess at the structure, which DFT may not use (4 atoms): 6 s on 4 vCPUs (AMD EPYC).", "r²SCAN single point, 2 runs (4 atoms, spin-polarised): 13 s (192 k-points) and 21 s (810 k-points, light settings) on 4 vCPUs (AMD EPYC).", "r²SCAN relaxation (4 atoms, 648 k-points, spin-polarised, 6 steps): 22 s on 4 vCPUs (AMD EPYC).", "r²SCAN relaxation, 4 runs (spin-polarised): from 13 s (4 atoms, 3,584 k-points, 4 steps) to 19 s (4 atoms, 3,872 k-points, 5 steps) on 16 vCPUs (AMD EPYC), summing to 59 s.", "r²SCAN single point, 15 runs (light settings): from 8 s (4 atoms, 810 k-points) to 29 s (8 atoms, 400 k-points, spin-polarised) on 4 vCPUs (AMD EPYC), summing to 3.7 min.", "r²SCAN single point (8 atoms, 1,936 k-points, spin-polarised): 17 s on 16 vCPUs (AMD EPYC).", "r²SCAN single point with band energies (8 atoms, 1,936 k-points, bands at 196 k-points, spin-polarised): 27 s on 16 vCPUs (AMD EPYC).", "Together these used 46 vCPU-minutes."]}}